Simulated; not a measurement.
{"formula": "Ag6Cu3F14", "space_group": "P1", "property": "magnetic ground state among collinear orders", "method": {"name": "r²SCAN+U (U = 3 eV on Cu)", "program": "dft", "known_error": "It can choose the wrong order, or give one to a crystal that really has none, and on three antiferromagnets of divalent Cu in our tests, r²SCAN with a U made the strongest coupling 1.3 to 1.9 times the measured one. Its competing phases and elements may have used any of our builds. Put on one zero, their energies agreed within 0.13 meV per atom in nine of ten, but about one magnetic run in fifty ended in another state."}, "notes": ["The moments are spins alone, and a site's is that within a sphere whose radius is about 0.4 of its atom's shortest bond.", "A label such as Ag6 counts that element's sites, in the structure's order.", "With a U, an order of the d orbitals can distort a crystal far more than it really does."], "caution": "Some of these results are doubtful; see the notes after them.", "values": {"magnetic_order": "ferromagnetic", "kind_of_order_is_decided_in_this_method": false, "net_moment_μB_per_formula_unit": 5.0, "magnetisation_T": 0.19, "site_moments_μB": {"Ag6": 0.14, "Ag4": 0.08, "Ag5": 0.48, "Ag3": 0.27, "Ag1": 0.09, "Ag2": 0.25, "Cu1": 0.78, "Cu2": 0.79, "Cu3": 0.77, "F11": 0.07, "F3": 0.09, "F2": 0.13, "F5": 0.12, "F1": 0.08, "F10": 0.12, "F12": 0.07, "F8": 0.08, "F13": 0.12, "F14": 0.12, "F9": 0.09, "F7": 0.06, "F6": 0.09, "F4": 0.07}, "spin_polarisation_at_fermi_level_percent": -100, "whole_band_gap_of_the_insulating_spin_eV": 2.35, "list_of_orders": [{"order": "parallel spins", "energy_meV_per_magnetic_atom": 0}, {"order": "spins opposed in all of the Ag5–Cu3 pairs at 3.10 Å, none of the Ag5–Cu1 pairs at 3.19 Å, all of the Cu2–Cu3 pairs at 3.97 Å and none of the Ag3–Ag5 pairs at 4.18 Å", "energy_meV_per_magnetic_atom": 0.4}, {"order": "spins opposed in none of the Ag5–Cu3 pairs at 3.10 Å, all of the Ag5–Cu1 pairs at 3.19 Å, none of the Cu2–Cu3 pairs at 3.97 Å and none of the Ag3–Ag5 pairs at 4.18 Å", "energy_meV_per_magnetic_atom": 2.6}, {"order": "spins opposed in all of the Ag5–Cu3 pairs at 3.10 Å, none of the Ag5–Cu1 pairs at 3.19 Å, none of the Cu2–Cu3 pairs at 3.97 Å and all of the Ag3–Ag5 pairs at 4.18 Å", "energy_meV_per_magnetic_atom": 5.2}]}, "structure": {"cell": {"a": 5.38, "b": 7.723, "c": 8.264, "alpha": 65.7, "beta": 89.7, "gamma": 88.37}, "sites": [["Ag", "1a", 0, 0, 0], ["Ag", "1a", 0.006, 0.4601, 0.5929], ["Ag", "1a", 0.018, 0.058, 0.4406], ["Ag", "1a", 0.4003, 0.2378, 0.0256], ["Ag", "1a", 0.5185, 0.5019, 0.2601], ["Ag", "1a", 0.5567, 0.6542, 0.769], ["Cu", "1a", 0.0205, 0.5868, 0.0282], ["Cu", "1a", 0.5469, 0.0926, 0.7011], ["Cu", "1a", 0.5574, 0.8384, 0.37], ["F", "1a", 0.1641, 0.5124, 0.854], ["F", "1a", 0.209, 0.3319, 0.2676], ["F", "1a", 0.2227, 0.1903, 0.7234], ["F", "1a", 0.2607, 0.9421, 0.2433], ["F", "1a", 0.3139, 0.7165, 0.0346], ["F", "1a", 0.4007, 0.9552, 0.5801], ["F", "1a", 0.4137, 0.6021, 0.5047], ["F", "1a", 0.6958, 0.2317, 0.8151], ["F", "1a", 0.7251, 0.0587, 0.2257], ["F", "1a", 0.7363, 0.2909, 0.466], ["F", "1a", 0.7399, 0.4511, 0.0242], ["F", "1a", 0.8165, 0.9047, 0.7806], ["F", "1a", 0.8498, 0.6765, 0.1883], ["F", "1a", 0.8576, 0.7534, 0.5114]], "relaxed_in": "r²SCAN+U (U = 3 eV on Cu)", "starting_structure": "a calculated one from the Alexandria database"}, "ground_state": {"method": "r²SCAN+U", "program": "dft", "energy_above_hull_meV_per_atom": 47}, "notes_on_the_results": {"notes": ["By their coarse meshes of k-points, the list's energies can be several meV off.", "The polarisation is averaged over about 0.1 eV, and is negative since it favours the minority spin.", "The crystal's relaxation began in space group P3 with 23 atoms in the primitive cell, and didn't keep that symmetry.", "The magnetic order is undecided, since the lowest states are too close to rank with confidence. One of them has a net moment of 3.0 μB per formula unit, and the values are for another. The pairs that F bridges at over 140° are Ag–F–Cu at 4.09 Å (141°); and Ag–F–Ag at 4.18 Å (143°).", "This is the lowest state found from 24 collinear starts. The list's distances and energies, per magnetic atom, are from rougher runs with fewer k-points, on the structure relaxed from parallel spins. With the full k-points, and relaxed only where that promised a gain, the best other state lies 0.4 meV per magnetic atom higher. The list leaves out further states, from +3.8 up. The atoms that count as magnetic here are 1/6 of the Ag and all of the Cu.", "The electrons with a U may settle in several states, and this is the lowest that a search found in this cell. The orbitals with a U have less symmetry than the starting structure, and the atoms were free to follow. A run that starts from free atoms' orbitals, with high parallel spins, ends instead in another metallic state. Before DFT's relaxation, which may have begun from a structure that a learned potential had relaxed, that lies 34 meV per atom above the lowest state that a search of the orbitals finds.", "It is a half-metal, with its gap in the majority spin.", "The crystal comes out as a metal with its U, which suits insulators: a U favours moments, and an order of charges or orbitals that would open a gap can be missed."]}}